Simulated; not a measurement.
{"material": "amorphous Al₈₈Si₁₂ oxynitride with 50% N", "nominal_atomic_percent": {"Al": 39.15, "N": 27.76, "O": 27.76, "Si": 5.34}, "how_its_cells_were_made": "The learned potential PET-MAD-S 1.6 cooled 6 melts of about 100 atoms (starting temperature 3400 to 4200 K) at 75 to 93 K/ps, with its pressure corrected to DFT's, to 45% of their starting temperature, and then to 300 K in a few ps. VASP, in r²SCAN+rVV10 without spin, then relaxed each glass's atoms and volume at 0 K. Springs kept the hot anions from pairing. So fast a quench leaves more disorder than a real glass has, and the composition may really crystallise or unmix.", "cell": "Number 5 of 6. One cell's values scatter about the glass's.", "atoms_in_the_cell": {"Al": 38, "N": 28, "O": 27, "Si": 6}, "structure": {"method": "A learned potential's quench, last relaxed in r²SCAN+rVV10 by our DFT code.", "cubic_cell_side_angstrom": 10.259, "positions_angstrom": {"Al": [[1.07, 4.45, 5.25], [7.7, 6.31, 9.08], [5.8, 7.96, 0.83], [5.42, 2.01, 7.05], [8.92, 8.81, 4.24], [4.48, 6.75, 5.57], [4.84, 9.54, 8.97], [9.9, 4.73, 0.49], [1.34, 6.14, 2.46], [0.44, 9.89, 6.11], [4.29, 3.94, 4.58], [7.3, 3.62, 2.5], [6.74, 0.78, 1.63], [3.62, 8.51, 3.22], [4.22, 6.21, 2.49], [8.5, 3.77, 4.85], [7.08, 1.02, 4.48], [1.13, 2.69, 8.95], [7.74, 6.65, 6.31], [10.06, 8.36, 8.37], [7.55, 9.66, 9.49], [4.78, 3.25, 1.85], [4.16, 1.17, 3.84], [9.2, 6.33, 3.45], [10.02, 0.02, 0.51], [6.5, 2.11, 9.56], [6.64, 8.01, 3.85], [0.4, 6.85, 5.79], [2.34, 8.58, 0.5], [3.37, 9.83, 5.82], [2.53, 7.89, 7.78], [8.8, 7.6, 1.11], [3.43, 1.42, 9.54], [3.41, 4.38, 7.32], [9.42, 4.47, 7.58], [2.87, 4.42, 0.26], [7.51, 10.03, 6.72], [1.27, 0.1, 3.04]], "N": [[5.28, 7.74, 2.63], [6.35, 2.56, 1.12], [3.1, 2.61, 0.68], [6.26, 9.69, 0.52], [4.18, 1.29, 5.75], [3.61, 6.41, 7.18], [5.09, 3.89, 6.38], [2.96, 10.13, 3.61], [2.63, 3.67, 5.68], [5.07, 1.21, 8.73], [4.58, 7.65, 9.66], [1.03, 8.27, 6.76], [7.37, 9.52, 4.9], [9.01, 7.24, 5.18], [2.7, 7.33, 2.03], [0.84, 5.96, 4.19], [0.82, 1.86, 2.58], [0.5, 1.09, 9.51], [8.15, 2.3, 3.66], [7.94, 4.71, 6.41], [9.32, 10.19, 7.27], [7.99, 1.15, 9.28], [6.24, 5.94, 8.06], [2.7, 2.55, 8.02], [3.54, 2.76, 3.22], [8.24, 7.93, 2.8], [9.16, 8.82, 9.99], [9.98, 6.23, 1.55]], "O": [[9.88, 2.79, 7.89], [8.66, 7.2, 7.85], [10.09, 3.29, 5.17], [6.6, 9.22, 8.01], [3.85, 8.29, 5.02], [3.65, 9.25, 7.5], [0.11, 9.8, 4.33], [6.63, 3.28, 8.3], [6.91, 1.44, 6.21], [6.24, 6.98, 5.34], [4.33, 4.94, 1.32], [1.83, 4.45, 1.94], [5.75, 3.85, 3.36], [8.15, 4.91, 3.51], [1.79, 0.72, 6.11], [1.51, 7.93, 9.28], [1.13, 4.26, 9.8], [8.77, 0.72, 1.74], [9.08, 3.43, 1.49], [8.89, 4.99, 9.26], [4.01, 5.68, 4.2], [7.25, 6.91, 0.39], [0.51, 5.34, 6.82], [5.81, 0.79, 3.24], [3.31, 9.97, 10.12], [3.82, 4.91, 9.07], [1.02, 9.48, 1.5]], "Si": [[9.4, 2.1, 2.45], [2.7, 2.08, 6.36], [6.45, 4.45, 7.23], [4.65, 6.35, 8.61], [2.2, 2.8, 2.17], [9.41, 1.24, 8.44]]}}, "density": {"method": "The volume that VASP's r²SCAN+rVV10 gave after the learned potential's quench.", "known_error": "It was 4% from the measured density (root mean square) in 45 oxide glasses and dense films.", "g_per_cm3": 3.1}, "thermal_conductivity": {"method": "Calculated by the harmonic theory of Allen and Feldman, in r²SCAN+rVV10 without spin, by our plane-wave PAW DFT code. That relaxed the cell's atoms again at its volume, to 0.003 eV/Å, and found its force constants by perturbation theory, at 500 eV and Γ. They were interpolated to 4×4×4 wavevectors, with the long-ranged forces of the Born charges. A mode's diffusivity sums its couplings to the others by the heat flux, and we gave that sum's delta function a Gaussian's standard deviation of 1.6 meV, which is four spacings of the lower half of the modes. The modes have Bose–Einstein statistics, and the structure is frozen at every temperature. Anharmonicity, the long free paths of sound waves, any electrons' heat and a film's interfaces are left out.", "known_error": "It usually reads low, and it failed its check on films. For about 55 bulk oxide glasses at room temperature, it gave a median 0.8 of the measured value, and 0.65 to 1.1 for eight in ten. About a quarter of those were measured as diffusivities, which we multiplied by our own heat capacities. For 19 oxide and nitride films the median was 0.8 too, but that range was 0.5 to 1.6, and it predicted the changes between one laboratory's films no better than assuming none. In–Zn and In–Ga–Zn oxides read 0.45 to 0.75, and no oxide of Hf or Zr could be checked. Other temperatures are nearly unchecked, and the cold values can be much lower still, as Si₃N₄'s was at 100 K.", "cautions": ["Some of these results are doubtful; see the notes after them."], "at_300_k_w_per_m_k": 1.57, "along_x_y_and_z_at_300_k_w_per_m_k": [1.57, 1.47, 1.68], "by_temperature_w_per_m_k": {"100 K": 0.581, "150 K": 0.941, "200 K": 1.22, "250 K": 1.42, "300 K": 1.57, "400 K": 1.77, "500 K": 1.88, "600 K": 1.95}, "notes_on_the_results": {"cautions": ["In this cell, halving or doubling the Gaussian changes the value at 100 K by 19%."]}}, "dielectric_response": {"method": "Perturbation theory in r²SCAN+rVV10 by our DFT code, on a shifted 2×2×2 mesh, with the ions' part from the harmonic modes at Γ. One soft mode can dominate that part in a cell.", "known_error": "These weren't themselves checked against measurements. In 356 oxide cells both constants were a median 2% above those of a method in VASP, whose static constant erred by about 25% against measured oxides. That one was 1.6 to 1.8 times too high for five of nine films with much La or Zr, and only 0.4 to 0.6 of the four highest measured constants, those of Nb₂O₅, SrTa₂O₆, LaLuO₃ and a bismuth borate.", "electronic_dielectric_constant": 3.51, "static_dielectric_constant": 9.16, "mean_born_charges_e": {"Al": 2.7, "N": -2.35, "O": -2.04, "Si": 3.05}}, "run_times": ["r²SCAN+rVV10 relaxation, perturbation theory with a field and Allen–Feldman sums in our DFT code (99 atoms): 253 s on 16 vCPUs (AMD EPYC)."]}